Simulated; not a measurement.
{"guest": "As", "face": "CoSi₂(111)", "about": "As in place of Si, from the face inwards. That bears on whether it gathers at the face of a growing film of CoSi2, or is buried in it. The face was cut from the crystal with a = 5.35 Å, with Si outermost. ", "method": "Plane-wave PAW DFT in VASP 6.6.1, with its usual datasets at 450 eV. rev-vdW-DF2 made the structures, from the proposals of the learned potential PET-MAD. RPBE, BEEF-vdW and r²SCAN+rVV10 are single points on those, with all lengths scaled to each one's own lattice. The face is an ideal one, in a small cell with no other defect, and energies are electronic unless they say otherwise. The slab is Co16Si32, 10.7 Å thick with its lowest 12 atoms held, in a cell of 0.50 nm² by 24.3 Å. Its k-mesh is 3×3 for structures and 5×5 for energies, which are extrapolated from a Gaussian smearing of 0.2 eV, and have a dipole correction. The slab's runs have no spin, and each state was tested for a magnet from one start in rev-vdW-DF2. Against rev-vdW-DF2's, lengths are +0.7% in RPBE, +0.2% in BEEF-vdW, -0.7% in r²SCAN+rVV10. The guest is counted from AsH3 less 3/2 H2, in the gas, and the atom that it replaces from solid Si, which needn't be in equilibrium with this compound.", "search": "One Si atom was replaced in each of 4 of its planes. At each site, PET-MAD relaxed 32 starts up to 1.5 Å off the site, and DFT the lowest one or two that stayed within 2.4 Å of it and left the other atoms on theirs. Any structure in which whole planes of the film had slid was set aside, even if lower, since these values are for the unfaulted film. The guest may be lower between the atoms, on top of the face, or where a neighbour has filled the site, none of which is sought here, and nor is any barrier.", "known_errors": ["Our check against measurements, mostly quoted ones, had only lone atoms in pure metals, with no halogen and only two on a lattice site. It added the interstitials' zero-point energies. For the deepest H's energy against the enthalpy of solution in the bulk, in 14 cases (H), rev-vdW-DF2 was off by a mean 0.11 eV (24% of their mean size), and by 21% in the changes between them, which met our mark. The first figure is 42% in RPBE, 52% in BEEF-vdW and 23% in r²SCAN+rVV10. For the face's state against the deepest, beside the enthalpy of segregation, in 15 cases (C, S, Si and H), rev-vdW-DF2 was off by a mean 0.29 eV (23% of their mean size), and by 56% in the changes between them, which missed our mark. The first figure is 25% in RPBE, 25% in BEEF-vdW and 30% in r²SCAN+rVV10. Those on a lattice site were off by 0.70 eV (50%) and 0.75 eV (79%), against measurements that we had marked beforehand as weak.", "In random samples, the differences between a case's states and tops moved by a mean 0.01 eV (1% of their mean size) and at most 0.10 eV, in 174 cases, with two more k-points each way in rev-vdW-DF2. Lone atoms' formation energies then moved by a mean 0.01 eV (1% of their mean size) and at most 0.14 eV, in 171 cases. The Bader charges' grid wasn't tested.", "Our DFT code, a second code with its own datasets, differed on the energies between states and tops by a mean 0.02 eV (1% of their mean size) and at most 0.14 eV, in 122 cases, and in r²SCAN+rVV10 by a mean 0.02 eV (1% of their mean size) and at most 0.15 eV, in 122 cases. It didn't repeat the formation energies.", "On lattice sites, a larger slab moved those differences in rev-vdW-DF2 by a mean 0.11 eV (13% of their mean size) and at most 0.53 eV, in 18 cases, and the formation energies by a mean 0.09 eV (5% of their mean size) and at most 0.59 eV, in 20 cases.", "Between the atoms, a larger slab moved those differences in rev-vdW-DF2 by a mean 0.08 eV (4% of their mean size) and at most 0.37 eV, in 9 cases, and the formation energies by a mean 0.05 eV (4% of their mean size) and at most 0.20 eV, in 9 cases.", "With three times the starts, on the same potential, 1 of 119 states and 1 of 15 tops were new or over 0.05 eV lower."], "sites": [{"site_under_the_outermost_atoms_Å": 0.0, "the_guest_lies": "in the site", "formation_energy_eV": {"rev-vdW-DF2": -1.33, "RPBE": -0.91, "BEEF-vdW": -1.28, "r²SCAN+rVV10": -1.28, "range": "0.42 eV, 35% of their mean size", "signs": "agree"}, "energy_over_that_at_6.1_Å_eV": {"rev-vdW-DF2": -1.29, "RPBE": -1.36, "BEEF-vdW": -1.39, "r²SCAN+rVV10": -1.39, "range": "0.10 eV, 7% of their mean size", "signs": "agree"}, "in_rev-vdW-DF2": {"move_off_the_site_Å": 0.24, "height_over_the_clean_face's_outermost_atoms_Å": 0.24, "nearest_neighbours_Å": {"Co": [2.35, 2.35, 2.35], "Si": [2.78, 2.78, 2.78]}, "bader_charge_e": -0.06, "largest_move_of_a_film_atom_Å": 0.03, "it_and_its_neighbours_Å": "As 0.00 0.00 0.24; Co 0.00 -2.17 -0.67; Co 1.88 1.09 -0.67; Co -1.88 1.09 -0.67; Si 1.90 -1.09 -1.47; Si -1.90 -1.09 -1.47; Si 0.00 2.19 -1.47"}}, {"site_under_the_outermost_atoms_Å": 1.5, "the_guest_lies": "in the site", "formation_energy_eV": {"rev-vdW-DF2": -0.1, "RPBE": 0.41, "BEEF-vdW": 0.07, "r²SCAN+rVV10": 0.09, "range": "0.51 eV, 304% of their mean size", "signs": "differ"}, "energy_over_that_at_6.1_Å_eV": {"rev-vdW-DF2": -0.05, "RPBE": -0.03, "BEEF-vdW": -0.04, "r²SCAN+rVV10": -0.02, "range": "0.03 eV, of values near zero", "signs": "too near zero to tell"}, "in_rev-vdW-DF2": {"move_off_the_site_Å": 0.02, "height_over_the_clean_face's_outermost_atoms_Å": -1.44, "nearest_neighbours_Å": {"Co": [2.33, 2.33, 2.33, 2.33], "Si": [2.71, 2.71, 2.71, 2.71, 2.71, 2.71]}, "bader_charge_e": -0.13, "largest_move_of_a_film_atom_Å": 0.1, "it_and_its_neighbours_Å": "As 0.00 0.00 -1.44; Co 0.00 2.19 -0.65; Co 0.00 0.00 -3.77; Co -1.90 -1.10 -0.65; Co 1.90 -1.10 -0.65; Si 0.00 -2.23 0.09; Si 1.93 1.12 0.09; Si -1.93 1.12 0.09; Si 0.00 2.23 -2.99; Si -1.93 -1.11 -2.99; Si 1.93 -1.11 -2.99"}}, {"site_under_the_outermost_atoms_Å": 4.5, "the_guest_lies": "in the site", "formation_energy_eV": {"rev-vdW-DF2": -0.03, "RPBE": 0.45, "BEEF-vdW": 0.12, "r²SCAN+rVV10": 0.12, "range": "0.48 eV, 267% of their mean size", "signs": "too near zero to tell"}, "energy_over_that_at_6.1_Å_eV": {"rev-vdW-DF2": 0.01, "RPBE": 0.01, "BEEF-vdW": 0.01, "r²SCAN+rVV10": 0.01, "range": "0.00 eV, of values near zero", "signs": "too near zero to tell"}, "in_rev-vdW-DF2": {"move_off_the_site_Å": 0.01, "height_over_the_clean_face's_outermost_atoms_Å": -4.53, "nearest_neighbours_Å": {"Co": [2.32, 2.32, 2.32, 2.32], "Si": [2.73, 2.73, 2.73, 2.75, 2.75, 2.75]}, "bader_charge_e": -0.12, "largest_move_of_a_film_atom_Å": 0.08, "it_and_its_neighbours_Å": "As 0.00 0.00 -4.53; Co 0.00 0.00 -6.85; Co 1.90 -1.10 -3.76; Co -1.90 -1.10 -3.76; Co 0.00 2.19 -3.76; Si 1.93 -1.11 -6.11; Si -1.93 -1.11 -6.11; Si 0.00 2.23 -6.11; Si 0.00 -2.23 -2.92; Si 1.93 1.11 -2.92; Si -1.93 1.11 -2.92"}}, {"site_under_the_outermost_atoms_Å": 6.1, "the_guest_lies": "in the site", "formation_energy_eV": {"rev-vdW-DF2": -0.04, "RPBE": 0.44, "BEEF-vdW": 0.11, "r²SCAN+rVV10": 0.1, "range": "0.48 eV, 278% of their mean size", "signs": "differ"}, "in_rev-vdW-DF2": {"move_off_the_site_Å": 0.03, "height_over_the_clean_face's_outermost_atoms_Å": -6.07, "nearest_neighbours_Å": {"Co": [2.32, 2.33, 2.33, 2.33], "Si": [2.73, 2.73, 2.73, 2.74, 2.75, 2.75]}, "bader_charge_e": -0.12, "largest_move_of_a_film_atom_Å": 0.07, "it_and_its_neighbours_Å": "As 0.00 0.00 -6.07; Co 0.00 0.00 -3.75; Co -1.90 1.10 -6.84; Co 0.00 -2.19 -6.84; Co 1.90 1.10 -6.84; Si 1.93 1.11 -4.48; Si 0.00 -2.23 -4.49; Si -1.93 1.11 -4.48; Si -1.93 -1.11 -7.67; Si 0.00 2.23 -7.67; Si 1.93 -1.11 -7.67"}}], "run_times": ["rev-vdW-DF2 single points on a crystal at several volumes in VASP, 2 runs (2 to 3 atoms): 390 to 395 s each on 16 vCPUs (AMD EPYC).", "RPBE single points on a crystal at several volumes in VASP, 2 runs (2 to 3 atoms): 23 to 37 s each on 16 vCPUs (AMD EPYC).", "BEEF-vdW single points on a crystal at several volumes in VASP, 2 runs (2 to 3 atoms): 395 to 445 s each on 16 vCPUs (AMD EPYC).", "r²SCAN+rVV10 single points on a crystal at several volumes in VASP, 2 runs (2 to 3 atoms): 148 to 367 s each on 16 vCPUs (AMD EPYC).", "a search with the learned potential PET-MAD, 5 runs (48 atoms): 49 to 55 s each on 16 vCPUs (AMD EPYC).", "rev-vdW-DF2 relaxation of a slab in VASP, with the learned potential PET-MAD choosing the steps, 6 runs (48 atoms): 293 to 430 s each on 16 vCPUs (AMD EPYC).", "rev-vdW-DF2 single point on a slab in VASP, with Bader's charges by critic2, 5 runs (48 atoms): 359 to 617 s each on 16 vCPUs (AMD EPYC).", "RPBE, BEEF-vdW and r²SCAN+rVV10 single points on a slab in VASP, 5 runs (48 atoms): 1,281 to 2,088 s each on 16 vCPUs (AMD EPYC, Intel Xeon).", "rev-vdW-DF2 test for spin in VASP, 5 runs (48 atoms): 543 to 925 s each on 16 vCPUs (AMD EPYC, Intel Xeon).", "rev-vdW-DF2 relaxation of a molecule, and its single points in four functionals, in VASP, 2 runs (2 to 4 atoms): 132 to 254 s each on 16 vCPUs (AMD EPYC)."]}